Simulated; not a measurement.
{"formula": "Zr3N4", "space_group": "I-43d", "property": "relaxed structure and ground state", "method": {"name": "revPBE", "program": "dft", "in_general": "The crystal is relaxed with density functional theory in a plane-wave PAW code, using revPBE, a GGA functional, with spin. DFT starts from a learned potential's guess (PET-MAD or PET-OMat) where that lies near the starting structure, and from the starting structure too where the guess goes far. A few collinear magnetic orders are tried wherever a moment survives, and the relaxation keeps the starting symmetry unless such an order lowers it. All this is at 0 K, for perfectly ordered crystals, without zero-point energy, spin–orbit coupling, a Hubbard U or long-range dispersion forces."}, "structure": {"cell": {"a": 6.819}, "sites": [["Zr", "12a", 0.375, 0, 0.25], ["N", "16c", 0.0649, 0.0649, 0.0649]], "relaxed_in": "revPBE", "starting_structure": "a measured one from the Crystallography Open Database", "before_relaxation": {"space_group": "I-43d", "cell": {"a": 6.74}, "sites": [["Zr", "12a", 0.375, 0, 0.25], ["N", "16c", 0.063, 0.063, 0.063]]}}, "values": {"volume_Å3_per_atom": 11.33, "density_g_per_cm3": 6.91, "formation_energy_eV_per_atom": -1.319, "band_gap_eV": 0.71, "least_direct_gap_eV": 0.71, "magnetic_order": "none"}, "measured": ["Measured at an unlisted temperature: a = 6.740 Å (Zerr et al., Nature Materials, 2003; COD 1533301). That crystal was made under high pressure. The relaxed volume is 3.6% larger. In the measured cell, the relaxed fractional coordinates put every atom within 0.03 Å of its measured place."], "notes_on_the_results": {"notes": ["Relaxed Zr₃N₄: space group I-43d, 14 atoms in the primitive cell, 11.33 Å³ per atom, 6.91 g/cm³", "Neighbours: Zr has 8 N (4 at 2.23 and 4 at 2.50 Å) and 8 Zr at 3.19 Å. N has 6 Zr (3 at 2.23 and 3 at 2.50 Å).", "Formation energy: −1.319 eV per atom, from hcp Zr (space group P6_3/mmc) and N₂ molecules.", "Magnetism: no moments survive from a start with parallel spins.", "Band gap (revPBE): 0.71 eV, direct, at Γ."]}, "run_times": {"this_calculation": ["revPBE single point, 3 runs (14 atoms): from 5 s (4×4×4 k-mesh, spin-polarised) to 16 s (256 k-points) on 4 vCPUs (AMD EPYC), summing to 27 s.", "revPBE relaxation (14 atoms, 5×5×5 k-mesh, 5 steps): 7 s on 4 vCPUs (AMD EPYC).", "revPBE single point with band energies, 2 runs (14 atoms, 6×6×6 k-mesh): 5 s (bands at 2 k-points) and 9 s (bands at 47 k-points) on 4 vCPUs (AMD EPYC).", "Together these used 3.2 vCPU-minutes."]}}